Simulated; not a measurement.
{"material": "amorphous Sb₅₅Te₃₅Se₁₀", "family": "selector and phase-change alloys", "design": {"base": "Sb", "second": "Te", "second_percent": 35, "third": "Se", "third_percent": 10, "fourth": null, "fourth_percent": 0}, "nominal_atomic_percent": {"Sb": 55.0, "Se": 10.0, "Te": 35.0}, "method": "One cell of this glass, which learned potentials quenched from the melt and DFT then relaxed. One cell's values scatter about the glass's. The melts were cooled under a load, which was chosen to bring six trial glasses near their measured densities. So fast a quench leaves more disorder than a real glass has, and the composition may really crystallise or unmix. The cells were relaxed in r²SCAN+rVV10 at one k-point, without spin, first by VASP and then more tightly by our DFT code, which moved this cell's atoms by up to 0.05 Å. The density, the neighbours, the spectrum and HSE06's levels are our DFT code's, of the cells as it left them. The moduli, the formation energy and any dielectric constant are VASP's, of the cells as VASP had left them. A cell counts as relaxed if no force is over 0.15 eV/Å. A learned potential proposes how the ions follow a strain or a field, and directions in which it slides are pinned. That can leave one cell's modulus a fifth too high. The moduli are Voigt's averages, an upper bound. Neighbours are counted within 0.4 Å of the sum of their covalent radii but not across four-membered rings, and their means are over the atoms. The mean bond length averages each kind of bond's median. The formation energy is from the elements' crystals and molecules, whose runs had their own cutoff and k-meshes, with no correction. The electrons' responses are plain r²SCAN's. The spectrum is our DFT code's, of independent electrons on a 2×2×2 mesh, with the empty bands raised by HSE06's shift. Tauc's line is fitted where α is 100,000 to 400,000 per cm. The index is at 1550 nm, from that spectrum alone. The index leaves out the defects' absorption, below the Tauc gap or under 0.25 eV in r²SCAN. A nearly gapless cell's index can be a fifth from the others'. In plain r²SCAN this cell's gap is 0.27 eV at Γ, but it has none on the spectrum's mesh, so a gap at Γ overstates its band gap.", "check_against_measurements": {"summary": "Against measurements on chalcogenide films and glasses, this method's mean error, and its root-mean-square error in a change, were: density 3% low and 4% (32 cases, and 1 with no value); Young's modulus 14% low and 20% (32 cases); index 7% high and 11% (18 cases); dielectric constant κ 4% high and 24% (8 cases, and 2 with no value); Tauc gap 22% low and 29% (27 cases). Over amorphous materials of all sorts, they were 1% high and 2% for 50 bond lengths, and 1% high and 13% for 53 coordination numbers. Between like materials the Tauc gap did no better than predicting no change. There were too few cases to judge dielectric constant κ. No formation energy or thermal conductivity was compared. The check didn't have our DFT code's relaxation, spectra and levels, so the errors with those are untested.", "properties": {"density": {"bar": "met", "least_change_taken_as_resolved": "10%"}, "Young's modulus": {"bar": "missed, with an error in a change of 20%, against a bar of 13% and 44% for predicting no change", "least_change_taken_as_resolved": "22%"}, "refractive index": {"bar": "missed, with an error in a change of 11%, against a bar of 3.5% and 22% for predicting no change", "least_change_taken_as_resolved": "13%"}, "mean bond length": {"bar": "missed, with an error in a change of 2.7% among films, against a bar of 2% and 22% for predicting no change", "least_change_taken_as_resolved": "4%"}, "mean coordination number": {"bar": "missed, with an error in a change of 13% (15% among films), against a bar of 10% and 69% for predicting no change", "least_change_taken_as_resolved": "17%"}}, "failed": {"Tauc gap, between like materials": "an error in a change of 29%, against a bar of 9% and 24% for predicting no change"}}, "atoms_in_the_cell": {"Sb": 56, "Se": 10, "Te": 36}, "density_g_per_cm3": 5.853, "youngs_modulus_gpa": null, "mean_coordination": 2.706, "mean_bond_length_angstrom": 2.858, "formation_energy_ev_per_atom": 0.008, "refractive_index": 4.877, "tauc_gap_ev": 0.556, "bulk_modulus_gpa": null, "shear_modulus_gpa": null, "hse06_gap_between_levels_at_gamma_ev": 0.37, "failures": ["It gave no response to a field. As VASP had left it, its gap in r²SCAN is under 0.25 eV, which is too narrow for a finite field."], "structure_from_the_learned_potential": {"cubic_cell_side_angstrom": 14.92, "positions_angstrom": {"Sb": [[1.143, 7.992, 0.922], [10.085, 10.638, 9.541], [7.512, 3.405, 5.351], [13.305, 10.894, 13.284], [13.456, 14.329, 3.694], [13.193, 3.058, 4.309], [2.803, 8.583, 13.49], [6.427, 0.589, 12.534], [12.093, 5.697, 4.892], [3.286, 5.858, 8.146], [3.982, 3.27, 3.095], [13.761, 8.051, 13.796], [8.647, 8.419, 10.889], [13.388, 4.688, 14.426], [3.542, 13.474, 14.37], [2.906, 12.391, 10.6], [4.131, 2.567, 10.738], [10.771, 14.849, 2.765], [7.432, 5.463, 10.384], [10.001, 2.991, 8.169], [7.55, 7.49, 14.895], [6.164, 4.379, 1.596], [6.897, 12.994, 3.358], [7.95, 1.19, 9.167], [4.446, 0.732, 5.991], [0.982, 13.586, 7.66], [10.126, 13.322, 13.092], [3.025, 7.874, 3.281], [9.614, 12.617, 4.191], [0.555, 1.388, 0.904], [2.885, 9.71, 7.39], [10.401, 1.206, 12.234], [1.174, 11.391, 3.874], [1.172, 3.609, 2.628], [8.085, 14.483, 14.746], [6.8, 8.409, 8.197], [11.343, 7.675, 12.135], [12.33, 9.744, 2.853], [4.907, 0.519, 3.084], [12.271, 2.227, 0.763], [10.879, 6.977, 8.858], [5.953, 10.496, 4.496], [12.956, 0.264, 6.486], [0.087, 2.922, 6.613], [14.18, 6.997, 6.492], [12.27, 13.768, 9.974], [4.17, 4.987, 12.315], [5.88, 12.515, 8.078], [6.11, 3.364, 8.836], [1.995, 2.173, 13.418], [4.716, 3.602, 5.896], [7.366, 5.853, 3.798], [10.827, 7.067, 1.293], [10.59, 5.464, 13.787], [10.048, 11.185, 1.728], [13.036, 0.742, 13.326]], "Se": [[1.121, 8.994, 4.906], [3.319, 14.294, 8.672], [4.507, 10.413, 9.527], [0.908, 11.133, 8.593], [4.674, 6.728, 10.461], [1.621, 7.801, 8.698], [14.852, 14.495, 9.849], [1.762, 14.497, 12.717], [11.903, 13.021, 7.518], [4.358, 12.148, 5.953]], "Te": [[13.189, 5.307, 8.532], [6.64, 12.147, 0.682], [11.983, 9.116, 7.092], [8.858, 12.992, 10.357], [6.833, 9.329, 12.873], [3.852, 10.44, 2.424], [1.744, 11.169, 13.183], [5.47, 12.892, 11.955], [7.936, 10.729, 6.983], [12.273, 1.731, 9.243], [9.737, 4.808, 2.625], [0.09, 10.723, 1.375], [2.006, 14.162, 1.916], [10.367, 8.679, 4.814], [1.596, 1.106, 5.037], [1.503, 5.261, 5.655], [13.389, 6.32, 2.448], [1.88, 3.686, 9.472], [6.898, 4.559, 13.017], [13.204, 11.685, 4.772], [10.628, 9.871, 13.811], [10.11, 4.423, 10.704], [9.553, 2.432, 14.663], [12.853, 10.671, 10.473], [14.242, 3.1, 12.172], [1.77, 5.017, 0.242], [4.881, 6.866, 0.765], [0.784, 7.267, 11.991], [10.798, 1.751, 5.388], [12.026, 13.353, 0.596], [7.405, 14.88, 6.658], [8.578, 6.388, 7.187], [8.116, 9.03, 2.446], [4.731, 1.308, 14.693], [4.967, 7.691, 5.928], [7.499, 1.793, 3.011]]}}, "structure_relaxed_by_dft": {"cubic_cell_side_angstrom": 15.128, "positions_angstrom": {"Sb": [[1.124, 8.264, 0.939], [10.127, 10.882, 9.71], [7.596, 3.462, 5.331], [13.362, 11.052, 13.419], [13.603, 14.219, 3.779], [13.353, 3.171, 4.589], [2.749, 8.786, 13.657], [6.4, 0.603, 12.703], [12.314, 5.781, 5.081], [3.379, 5.903, 8.355], [4.128, 3.222, 2.973], [13.926, 8.194, 14.006], [8.668, 8.651, 11.0], [13.535, 4.804, 14.662], [3.46, 13.792, 14.539], [2.688, 12.932, 11.005], [4.352, 2.439, 10.594], [10.973, 14.886, 2.814], [7.53, 5.484, 10.581], [10.342, 3.055, 8.263], [7.688, 7.849, 14.877], [6.275, 4.616, 1.585], [6.962, 13.06, 3.354], [8.163, 1.339, 9.192], [4.696, 0.72, 6.022], [1.01, 13.577, 7.669], [10.129, 13.66, 13.303], [3.119, 7.926, 3.431], [9.681, 12.715, 4.231], [0.557, 1.55, 0.908], [2.917, 9.782, 7.526], [10.681, 1.26, 12.469], [1.215, 11.403, 3.912], [1.306, 3.599, 2.803], [8.02, 14.781, 14.951], [6.88, 8.563, 8.472], [11.552, 7.788, 12.333], [12.352, 9.76, 2.927], [5.199, 0.426, 3.13], [12.53, 2.319, 0.804], [10.983, 7.002, 9.116], [5.971, 10.58, 4.677], [13.249, 0.09, 6.538], [0.169, 2.854, 6.772], [14.329, 7.15, 6.711], [12.505, 14.018, 10.078], [4.383, 4.68, 12.416], [5.689, 12.592, 8.29], [6.322, 3.494, 8.802], [2.007, 2.707, 13.762], [4.792, 3.601, 5.745], [7.552, 5.931, 3.818], [11.117, 7.019, 1.503], [10.767, 5.615, 14.07], [10.174, 11.313, 1.73], [13.318, 0.843, 13.605]], "Se": [[1.137, 8.996, 4.869], [3.251, 14.444, 8.682], [4.54, 10.533, 9.562], [0.807, 11.139, 8.478], [4.764, 6.638, 10.771], [1.806, 7.87, 8.961], [15.094, 14.537, 9.874], [1.858, 14.815, 12.753], [12.018, 13.22, 7.65], [4.366, 12.236, 6.018]], "Te": [[13.39, 5.502, 8.806], [6.78, 12.342, 0.641], [11.851, 9.171, 7.159], [9.023, 13.305, 10.554], [6.89, 9.734, 12.942], [3.885, 10.51, 2.561], [1.718, 11.393, 13.427], [5.416, 13.125, 11.996], [7.916, 10.919, 7.212], [12.601, 1.767, 9.325], [9.912, 4.786, 2.698], [0.019, 10.832, 1.42], [1.905, 14.422, 1.787], [10.34, 8.776, 4.861], [1.652, 1.225, 4.982], [1.394, 5.341, 5.962], [13.671, 6.297, 2.656], [2.035, 3.722, 9.631], [7.114, 4.277, 13.102], [13.336, 11.615, 4.884], [10.762, 10.019, 13.978], [10.274, 4.513, 10.838], [9.81, 2.46, 14.873], [12.935, 10.876, 10.571], [14.383, 3.282, 12.392], [1.898, 5.034, 0.312], [5.134, 7.122, 0.683], [0.738, 7.485, 12.148], [11.068, 1.646, 5.576], [12.169, 13.553, 0.535], [7.576, 0.048, 6.749], [8.638, 6.531, 7.401], [8.212, 9.181, 2.251], [4.714, 1.413, 14.85], [4.982, 7.762, 5.803], [7.668, 1.833, 2.983]]}}, "structure_as_vasp_had_left_it": {"cubic_cell_side_angstrom": 15.133, "positions_angstrom": {"Sb": [[1.131, 8.252, 0.929], [10.122, 10.883, 9.701], [7.598, 3.46, 5.344], [13.399, 11.056, 13.412], [13.614, 14.216, 3.776], [13.357, 3.168, 4.58], [2.774, 8.769, 13.65], [6.407, 0.63, 12.706], [12.303, 5.783, 5.071], [3.367, 5.907, 8.322], [4.117, 3.23, 2.977], [13.951, 8.183, 13.998], [8.658, 8.663, 11.019], [13.548, 4.807, 14.661], [3.478, 13.788, 14.543], [2.714, 12.91, 11.003], [4.345, 2.441, 10.594], [10.973, 14.89, 2.82], [7.522, 5.494, 10.583], [10.339, 3.054, 8.259], [7.687, 7.843, 14.892], [6.283, 4.608, 1.589], [6.972, 13.086, 3.378], [8.158, 1.333, 9.2], [4.659, 0.735, 6.029], [1.02, 13.598, 7.671], [10.131, 13.667, 13.308], [3.134, 7.914, 3.44], [9.698, 12.709, 4.253], [0.557, 1.532, 0.898], [2.923, 9.799, 7.529], [10.688, 1.266, 12.463], [1.228, 11.408, 3.9], [1.283, 3.592, 2.802], [8.025, 14.806, 14.966], [6.861, 8.591, 8.504], [11.567, 7.794, 12.317], [12.364, 9.75, 2.931], [5.174, 0.432, 3.13], [12.543, 2.314, 0.806], [10.982, 6.987, 9.144], [5.975, 10.601, 4.679], [13.261, 0.09, 6.542], [0.156, 2.857, 6.788], [14.322, 7.169, 6.706], [12.514, 14.002, 10.086], [4.377, 4.692, 12.412], [5.687, 12.63, 8.297], [6.321, 3.497, 8.797], [2.011, 2.688, 13.748], [4.785, 3.624, 5.752], [7.558, 5.936, 3.827], [11.107, 7.026, 1.488], [10.766, 5.612, 14.05], [10.177, 11.315, 1.738], [13.329, 0.834, 13.604]], "Se": [[1.151, 9.003, 4.876], [3.267, 14.461, 8.695], [4.518, 10.574, 9.587], [0.814, 11.152, 8.478], [4.784, 6.643, 10.752], [1.802, 7.88, 8.953], [15.106, 14.539, 9.886], [1.863, 14.804, 12.763], [12.042, 13.208, 7.649], [4.359, 12.255, 6.023]], "Te": [[13.398, 5.498, 8.8], [6.792, 12.355, 0.66], [11.843, 9.165, 7.172], [9.046, 13.333, 10.535], [6.905, 9.768, 12.985], [3.887, 10.511, 2.554], [1.736, 11.383, 13.424], [5.441, 13.137, 12.006], [7.916, 10.936, 7.219], [12.6, 1.754, 9.324], [9.92, 4.781, 2.696], [0.007, 10.822, 1.413], [1.921, 14.418, 1.799], [10.336, 8.768, 4.866], [1.64, 1.224, 4.989], [1.385, 5.345, 5.95], [13.67, 6.306, 2.647], [2.024, 3.728, 9.628], [7.108, 4.286, 13.121], [13.344, 11.609, 4.893], [10.801, 10.012, 14.003], [10.276, 4.501, 10.848], [9.817, 2.465, 14.877], [12.945, 10.867, 10.561], [14.387, 3.277, 12.385], [1.879, 5.022, 0.304], [5.124, 7.127, 0.701], [0.76, 7.457, 12.138], [11.066, 1.637, 5.577], [12.167, 13.553, 0.531], [7.554, 0.042, 6.754], [8.601, 6.544, 7.429], [8.206, 9.184, 2.262], [4.71, 1.417, 14.861], [4.988, 7.743, 5.779], [7.657, 1.84, 2.98]]}}, "notes_on_the_results": {"why_null": "Values of youngs_modulus_gpa, bulk_modulus_gpa and shear_modulus_gpa that aren't known to be sound are left out."}, "run_times": ["melt and quench on a learned NEP in LAMMPS, and an anneal on PET-MAD-S 1.6, 6 runs (98 to 102 atoms): 663 to 959 s each on 4 vCPUs (Intel Xeon).", "r²SCAN+rVV10 relaxation in our DFT code, 5 runs (98 to 102 atoms): 95 to 278 s each on 8 vCPUs (AMD EPYC, Intel Xeon).", "r²SCAN optical spectrum and HSE06 levels in our DFT code, 5 runs (98 to 102 atoms): 134 to 186 s each on 16 vCPUs (AMD EPYC)."]}